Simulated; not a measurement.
{"title": "Diffusion of B through Ti₂N, as an interstitial", "series": ["B in conducting nitrides, between the sites", "Light impurities in Ti₂N, between the sites"], "method": "Plane-wave PAW DFT in VASP 6.6.1, in a neutral periodic cell of the ideal crystal, of fixed size, with no spin–orbit coupling. The supercells have no spin, though PBEsol tested the guest's main structures for a moment. The learned potentials PET-MAD-S 1.6 and PET-OMat-S 1.0 proposed structures and shaped the optimiser's steps, and give none of the values. r²SCAN relaxed them with quicker settings: a coarse 2×2×2 k-mesh, a smearing of 0.2 eV, a cutoff of 400 eV, and softer PAW datasets, some with fewer semicore shells. Those also gave the guest's force constants, by central differences with the host held still. Its final energies are single points at 500 eV, with the recommended or harder datasets, on a 5×5×5 mesh in the coarse mesh's density (Harris's energy), extrapolated from a smearing of 0.1 eV to none. For those each structure was given any symmetry that it had within 0.1 Å, and stretched to those datasets' lattice, which was relaxed at 800 eV. r²SCAN+rVV10, PBEsol and RPBE gave single points at those structures on the coarse mesh, stretched to each one's own lattice (for r²SCAN+rVV10 only to first order, by the pressure), and take r²SCAN's correction for the mesh and its force constants. Each relaxed its own gases and elements.", "search": "Between them the potentials found 20 forms and tried 70 paths. r²SCAN's runs on those that could matter numbered 24 for single points, 3 for relaxations and 2 for searches for saddles. Each new saddle that converged was followed down to its ends. Twenty random cases were searched again, harder and from another seed but with the same potentials. They gave no path that was over 0.02 eV (1%) lower. The guest may push out a host atom that stays near, but the crystal has no other defect. In a real film, grain boundaries are often much faster than the lattice.", "definitions": "A migration barrier is the highest saddle of the lowest path found on which the guest can travel without end in those directions, over its lowest form. Directions are on the conventional cell's three axes. The diffusivity is a lone interstitial's, from harmonic transition-state theory for each hop found, summed over the crystal's network of them. It counts only the guest's own vibrations, and leaves out the host's, tunnelling, recrossing, expansion, melting and changes of phase. The theory fails where a barrier is under a few kT, and an error of 0.1 eV is 0.75 decades at 400 °C. The activation energy and D₀ are those of the tangent to ln D against 1/kT. The permeability is the interstitials' steady flux times a film's thickness, with 1 bar of each named gas on one side and no guest on the other. It assumes a dilute solution, surfaces in equilibrium with the gases, and that no compound of the guest forms, so under a reactive gas it's only a coefficient, to be scaled down to the guest's real activity. A relaxation volume is the defect's swelling of the crystal at a fixed shape: the rise in the cell's pressure times its volume, over the bulk modulus for an even scaling of the perfect crystal. A free crystal's can differ much where the crystal is anisotropic or its atoms shift under pressure, and a small one even in sign. The strain energy is roughly what the even swelling would release, and hasn't been taken off.", "known_errors": "The main method was set against measurements of B, C, N or O in compounds: 1 of its activation energies was off by 8% (0.17 eV too high). That had too few cases for a verdict. Any other quantity here is unchecked. In tests, a still finer mesh moved barriers by up to 0.04 eV (3%) in eight cases, harder datasets at 600 eV by up to 0.01 eV (1%) in six, and a self-consistent density by as much in five. The fine mesh's own correction can be 0.2 eV (about 10%), so the path that the coarse one chose may not be quite the lowest. The cell's size wasn't tested. Relaxation volumes come from the coarse mesh, and were up to 12% off for five interstitials, and probably about 20% for copper's vacancy, though one doubtful test gave 50%. A hop that seemed to lie well under the highest had only one single point, which can miss its top.", "host": {"name": "Ti₂N", "structure": "anti-rutile", "space_group": "P4_2/mnm (136)", "r²SCAN lattice constants, Å": [4.943, 4.943, 3.028], "r²SCAN bulk modulus, under a uniform stretch with no relaxation, GPa": 217, "supercell": "96 sites, about 12 Å or more from their images", "formation energy, eV per atom": {"r²SCAN": -1.45, "r²SCAN+rVV10": -1.51, "PBEsol": -1.47, "RPBE": -1.18}, "r²SCAN mean Bader charges, e": {"Ti": 1.01, "N": -2.02}}, "traps": "In r²SCAN, the N vacancy binds this guest by 1.94 eV. In r²SCAN, the Ti vacancy binds this guest by 0.21 eV. Such traps lower the effective diffusivity, but not the steady permeation by interstitials.", "values": {"migration barrier along [0 0 1], eV": {"static": {"r²SCAN": 0.53, "r²SCAN+rVV10": 0.53, "PBEsol": 0.56, "RPBE": 0.53}, "with zero-point energies": {"r²SCAN": 0.5, "r²SCAN+rVV10": 0.5, "PBEsol": 0.53, "RPBE": 0.5}}, "migration barrier in all three dimensions, eV": {"static": {"r²SCAN": 2.7, "r²SCAN+rVV10": 2.77, "PBEsol": 2.82, "RPBE": 2.48}, "with zero-point energies": {"r²SCAN": 2.69, "r²SCAN+rVV10": 2.75, "PBEsol": 2.8, "RPBE": 2.46}}, "agreement": "r²SCAN, r²SCAN+rVV10, PBEsol and RPBE put the lowest static barrier from 0.53 to 0.56 eV, a spread of 6% of r²SCAN's value.", "diffusivity in the fastest direction": {"direction, in r²SCAN at 400 °C": "along [0 0 1]", "log₁₀ D, with D in m²/s": {"100 °C": {"r²SCAN": -14.0, "r²SCAN+rVV10": -13.8, "PBEsol": -14.0, "RPBE": -13.8}, "400 °C": {"r²SCAN": -11.0, "r²SCAN+rVV10": -10.9, "PBEsol": -10.7, "RPBE": -10.9}, "800 °C": {"r²SCAN": -9.6, "r²SCAN+rVV10": -9.5, "PBEsol": -9.3, "RPBE": -9.5}}, "activation energy at 400 °C, eV": {"r²SCAN": 0.49, "r²SCAN+rVV10": 0.48, "PBEsol": 0.53, "RPBE": 0.48}, "log₁₀ D₀ at 400 °C, with D₀ in m²/s": {"r²SCAN": -7.3, "r²SCAN+rVV10": -7.3, "PBEsol": -6.8, "RPBE": -7.2}}, "diffusivity in the slowest direction": {"direction, in r²SCAN at 400 °C": "within the (0 0 1) plane", "log₁₀ D, with D in m²/s": {"100 °C": {"r²SCAN": -43.6, "r²SCAN+rVV10": -44.3, "PBEsol": -44.8, "RPBE": -40.3}, "400 °C": {"r²SCAN": -27.5, "r²SCAN+rVV10": -27.9, "PBEsol": -27.9, "RPBE": -25.7}, "800 °C": {"r²SCAN": -20.1, "r²SCAN+rVV10": -20.3, "PBEsol": -20.2, "RPBE": -18.9}}, "activation energy at 400 °C, eV": {"r²SCAN": 2.67, "r²SCAN+rVV10": 2.72, "PBEsol": 2.79, "RPBE": 2.43}, "log₁₀ D₀ at 400 °C, with D₀ in m²/s": {"r²SCAN": -7.5, "r²SCAN+rVV10": -7.5, "PBEsol": -7.0, "RPBE": -7.5}}, "log₁₀ of the permeability in the fastest direction, in atoms m⁻¹ s⁻¹": {"under B₂H₆ and H₂": {"100 °C": {"r²SCAN": 13.5, "r²SCAN+rVV10": 15.0, "PBEsol": 14.2, "RPBE": 12.8}, "400 °C": {"r²SCAN": 19.7, "r²SCAN+rVV10": 20.5, "PBEsol": 20.0, "RPBE": 19.3}, "800 °C": {"r²SCAN": 22.6, "r²SCAN+rVV10": 23.2, "PBEsol": 22.8, "RPBE": 22.4}}}}, "the lowest form, in r²SCAN": {"form": "The guest lies 1.78 Å from the nearest site, which is one of Ti.", "guest's nearest atoms' distances, Å": {"Ti": [2.03, 2.03, 2.23, 2.23, 2.23, 2.23], "N": [2.57, 2.57]}, "guest's Bader charge, e": -1.66, "guest's Bader volume, Å³": 12.9, "quanta of the guest's vibrations, meV": [54, 77, 99], "relaxation volume, Å³": 5.3, "strain energy of the fixed cell, eV": 0.02, "atoms around the guest (x y z from it, Å)": "Ti -1.67 1.16 0.00; Ti 1.67 -1.16 0.00; Ti 0.96 1.39 -1.46; Ti -0.96 -1.39 1.46; Ti 0.96 1.39 1.46; Ti -0.96 -1.39 -1.46; N -0.04 2.57 0.00; N 0.04 -2.57 0.00; N -2.52 0.02 -1.52; N 2.52 -0.02 1.52; N 2.52 -0.02 -1.52; N -2.52 0.02 1.52"}, "the highest saddle for travel along [0 0 1], in r²SCAN": {"on a hop in which": "the guest moves 1.51 Å", "form": "The guest lies 1.93 Å from the nearest site, which is one of Ti.", "guest's nearest atoms' distances, Å": {"Ti": [2.09, 2.09, 2.09, 2.09], "N": [2.69, 2.69, 2.69, 2.69]}, "guest's Bader charge, e": -1.55, "guest's Bader volume, Å³": 13.3, "quanta of the guest's vibrations across the path, meV": [88, 88], "relaxation volume, Å³": 5.3, "strain energy of the fixed cell, eV": 0.02, "atoms around the guest (x y z from it, Å)": "Ti -1.61 1.11 0.73; Ti 1.11 1.61 -0.73; Ti 1.61 -1.11 0.73; Ti -1.11 -1.61 -0.73; N -0.03 2.58 0.76; N -2.58 -0.03 -0.76; N 0.03 -2.58 0.76; N 2.58 0.03 -0.76; Ti 1.41 -0.96 -2.19; Ti -1.41 0.96 -2.19; Ti -0.96 -1.41 2.19; Ti 0.96 1.41 2.19; N -0.01 -2.48 -2.26; N 0.01 2.48 -2.26; N 2.48 -0.01 2.26; N -2.48 0.01 2.26"}, "the highest saddle for travel in all three dimensions, in r²SCAN": {"on a hop in which": "an atom of N moves 2.26 Å", "form": "The guest lies 1.7 Å from the nearest site, which is one of Ti. Site with no atom of its own within 0.7 Å: N (2.3 Å from the guest). An atom of N (3.7 Å from the guest) lies off the sites, or shares one.", "guest's nearest atoms' distances, Å": {"Ti": [2.02, 2.09, 2.2, 2.2, 2.34, 2.34]}, "guest's Bader charge, e": -1.83, "guest's Bader volume, Å³": 14.4, "quanta of the guest's vibrations, meV": [54, 68, 97], "relaxation volume, Å³": 11.2, "strain energy of the fixed cell, eV": 0.07, "atoms around the guest (x y z from it, Å)": "Ti -1.75 1.00 0.00; Ti 1.62 -1.31 0.00; Ti 1.01 1.17 -1.57; Ti 1.01 1.17 1.57; Ti -0.98 -1.56 1.44; Ti -0.98 -1.56 -1.44; N 0.01 -2.72 0.00; N 2.51 -0.23 1.52; N 2.51 -0.23 -1.52; N -2.55 -0.16 -1.51; N -2.55 -0.16 1.51; Ti -1.51 0.81 -3.02; Ti -1.51 0.81 3.02"}, "path": {"about": "These hops can be repeated without end, with any steps between forms that differ by under 0.35 Å, which are taken to have no barrier and aren't listed. Energies here are r²SCAN's with the quicker settings, which can be 0.1 eV or more off, over form A, which is the lowest. A form with no energy wasn't fully relaxed in DFT, and its shape may be a learned potential's.", "forms": {"A": {"energy, eV": 0.0, "form": "The guest lies 1.78 Å from the nearest site, which is one of Ti.", "guest's nearest atoms' distances, Å": {"Ti": [2.03, 2.03, 2.23, 2.23, 2.23, 2.23], "N": [2.57, 2.57]}}}, "hops": [{"from": "A", "to": "A", "in which": "the guest moves 1.51 Å", "top, eV": 0.53}]}, "notes_on_the_results": {"doubts": ["At a limiting saddle it's mostly the host's atoms that move, so its prefactor assumes a quantum of 20 meV for them."]}, "run_times": ["a perfect crystal, relaxed in r²SCAN in VASP, 4 runs (2 to 12 atoms): 251 to 733 s each on 32 vCPUs (AMD EPYC, Intel Xeon).", "a perfect crystal, relaxed in PBEsol in VASP, 3 runs (2 to 12 atoms): 151 to 274 s each on 32 vCPUs (AMD EPYC, Intel Xeon).", "a perfect crystal, relaxed in RPBE in VASP, 3 runs (2 to 12 atoms): 138 to 356 s each on 32 vCPUs (AMD EPYC).", "a perfect crystal, relaxed in r²SCAN+rVV10 in VASP, 3 runs (2 to 12 atoms): 262 to 599 s each on 32 vCPUs (AMD EPYC, Intel Xeon).", "a reference gas, relaxed in r²SCAN in VASP, with its vibrations, 3 runs (2 to 8 atoms): 197 to 926 s each on 16 vCPUs (AMD EPYC).", "a reference gas, relaxed in PBEsol in VASP, with its vibrations, 3 runs (2 to 8 atoms): 131 to 347 s each on 16 vCPUs (AMD EPYC).", "a reference gas, relaxed in RPBE in VASP, with its vibrations, 3 runs (2 to 8 atoms): 90 to 338 s each on 16 vCPUs (AMD EPYC).", "a reference gas, relaxed in r²SCAN+rVV10 in VASP, with its vibrations, 3 runs (2 to 8 atoms): 550 to 2,376 s each on 16 vCPUs (AMD EPYC).", "single points in r²SCAN and r²SCAN+rVV10 in VASP, with Bader charges by critic2, and r²SCAN's levels on the fine mesh, 6 runs (96 to 97 atoms): 2,762 to 12,963 s each on 32 vCPUs (AMD EPYC).", "a PBEsol single point in VASP, on the coarse mesh, 6 runs (96 to 97 atoms): 466 to 658 s each on 16 vCPUs (AMD EPYC, Intel Xeon).", "a RPBE single point in VASP, on the coarse mesh, 6 runs (96 to 97 atoms): 632 to 1,399 s each on 16 vCPUs (AMD EPYC).", "a search for forms and paths with the learned potential PET-MAD-S 1.6, which only proposes structures (97 atoms): 365 s on 8 vCPUs (Intel Xeon).", "a search for forms and paths with the learned potential PET-OMat-S 1.0, which only proposes structures (97 atoms): 385 s on 8 vCPUs (AMD EPYC).", "the choice of the next runs, with any further paths from the learned potential PET-MAD-S 1.6, 4 runs: 2 to 3 s each on 4 vCPUs (AMD EPYC).", "a r²SCAN single point in VASP, to screen a proposed structure, 24 runs (97 atoms): 554 to 1,301 s each on 16 vCPUs (AMD EPYC, Intel Xeon).", "a r²SCAN relaxation in VASP, with the guest's force constants, 3 runs (97 atoms): 1,893 to 1,947 s each on 32 vCPUs (AMD EPYC, Intel Xeon).", "a r²SCAN search for a saddle in VASP, with the guest's force constants and a descent to its ends, 2 runs (97 atoms): 2,022 to 7,314 s each on 32 vCPUs (AMD EPYC).", "PBEsol single points in VASP, with and without spin, 2 runs (97 atoms): 1,456 to 2,013 s each on 16 vCPUs (AMD EPYC)."]}